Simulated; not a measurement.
{"formula": "K2MgB4N4H20", "space_group": "I4_1/a", "property": "Seebeck coefficient against doping and temperature", "of": {"carriers": "holes"}, "method": {"name": "Boltzmann equation at a constant relaxation time, on HSE06's bands with spin–orbit coupling, as our own script fitted them to its levels and r²SCAN's", "program": "The DFT code and BoltzTraP2 26.3.1", "known_error": "In our only tests with gaps over 1 eV in r²SCAN, on three oxides and TiCoSb, whose gaps reach 2.2 eV, it fell short of all 14 measured coefficients, typically by a third."}, "notes": ["BoltzTraP2 interpolated the bands from 56 k-points that symmetry leaves distinct, and misses further points near the edges by about 2 meV.", "Each mass is that of one parabolic band with as many holes and the same conductivity or Seebeck coefficient.", "The values without an axis are for grains of all orientations side by side.", "While one sign of carrier conducts, the coefficient depends on how the relaxation time changes with energy, and not on its length. The second set of values has scattering in proportion to the density of states, which in doped crystals missed measurements by more, nearly always falling short, and sometimes had the wrong sign.", "Doping only moves the Fermi level in the static crystal's bands, which is crude at 10²¹ per cm³. Phonon drag and polarons are left out, and whether the crystal can be so doped or so heated isn't calculated.", "The remaining notes are on the crystal's structure and ground state.", "The gap in r²SCAN is typically 20 to 30% too narrow, by our tests."], "caution": "Some of these results are doubtful; see the notes after them.", "values": {"net_doping_per_cm3": [1e+18, 1e+19, 1e+20, 1e+21], "seebeck_coefficient_microvolt_per_K": {"300 K": [748, 549, 350, 149], "600 K": [787, 588, 390, 188], "900 K": [815, 616, 418, 218]}, "seebeck_coefficient_with_scattering_by_density_of_states_microvolt_per_K": {"300 K": [747, 549, 351, 157], "600 K": [788, 590, 391, 189], "900 K": [818, 620, 421, 222]}, "seebeck_coefficient_by_axis_microvolt_per_K": {"a": {"300 K": [752, 554, 355, 152], "600 K": [786, 588, 389, 186], "900 K": [811, 613, 414, 214]}, "c": {"300 K": [720, 522, 323, 125], "600 K": [792, 593, 395, 202], "900 K": [839, 640, 442, 248]}}, "conductivity_over_relaxation_time_1e18_per_ohm_m_s": {"300 K": [0.0042, 0.042, 0.41, 3.7], "600 K": [0.0029, 0.029, 0.29, 2.7], "900 K": [0.0022, 0.022, 0.22, 2.0]}, "conductivity_over_relaxation_time_by_axis_1e18_per_ohm_m_s": {"a": {"300 K": [0.0054, 0.054, 0.53, 4.9], "600 K": [0.0038, 0.038, 0.38, 3.5], "900 K": [0.0029, 0.029, 0.28, 2.6]}, "c": {"300 K": [0.0017, 0.017, 0.17, 1.4], "600 K": [0.0011, 0.011, 0.11, 0.99], "900 K": [0.0009, 0.0089, 0.089, 0.84]}}, "fermi_level_below_the_valence_band_top_eV": {"300 K": [-0.18, -0.12, -0.06, 0.01], "600 K": [-0.4, -0.28, -0.16, -0.03], "900 K": [-0.63, -0.45, -0.27, -0.08]}, "conductivity_mass_in_electron_masses": {"300 K": [6.8, 6.8, 6.8, 7.5], "600 K": [9.6, 9.6, 9.7, 11], "900 K": [13, 13, 13, 14]}, "seebeck_mass_in_electron_masses": {"300 K": [7.2, 7.2, 7.1, 6.0], "600 K": [4.8, 4.8, 4.8, 4.3], "900 K": [4.0, 4.0, 4.0, 3.7]}, "highest_power_factor_over_relaxation_time_1e10_W_per_m_K2_s": {"300 K": 8.8, "600 K": 9.5, "900 K": 9.7}, "doping_at_that_power_factor_per_cm3": {"300 K": 6e+20, "600 K": 9e+20, "900 K": 1e+21}, "seebeck_coefficient_at_that_power_factor_microvolt_per_K": {"300 K": 190, "600 K": 195, "900 K": 218}, "gap_of_these_bands_eV": 6.33}, "structure": {"origin_choice": 2, "cell": {"a": 9.523, "c": 13.433}, "sites": [["K", "8c", 0, 0, 0], ["Mg", "4b", 0, 0.25, 0.625], ["B", "16f", 0.0217, -0.0092, 0.7545], ["N", "16f", 0.1114, 0.1211, 0.7217], ["H", "16f", -0.0072, 0.0906, 0.316], ["H", "16f", 0.076, 0.4257, 0.1765], ["H", "16f", 0.0717, 0.3872, 0.4669], ["H", "16f", 0.095, 0.4704, 0.7822], ["H", "16f", 0.1596, 0.4557, 0.5564]], "relaxed_in": "r²SCAN", "starting_structure": "a measured one from the Crystallography Open Database"}, "ground_state": {"method": "r²SCAN", "program": "dft", "energy_above_hull_meV_per_atom": 34, "magnetic_order": "none"}, "notes_on_the_results": {"notes": ["The holes are so heavy that they may hop rather than move in bands, which the calculation assumes.", "The bands are r²SCAN's, corrected by a fit to HSE06's own levels at 34 k-points. Near the edges the fit misses a point that is left out of it by about 1 meV, on average.", "The bands have a gap of 6.33 eV, against a gap of 5.38 eV in r²SCAN with spin–orbit coupling.", "Within 0.3 eV of their top, the valence bands have maxima at the zone-boundary point k = (0, 0, 1) (one valley, shared by 2 bands), at Γ (one valley, 0.11 eV lower), at the zone-boundary point k = (0.5, 0.5, 0.5) (2 valleys, 0.18 eV lower) and at Γ (one valley, 0.28 eV lower). Here k is in the reciprocal axes of the conventional cell. Valleys with a barrier of under 15 meV between them count as one.", "The highest power factor is sought among the dopings of 10¹⁷ to 10²¹ per cm³ that give the coefficient the carriers' own sign, and leave the Fermi level within 0.5 eV of the gap. At 900 K it is still rising at one of those limits."]}, "run_times": {"this_property": ["r²SCAN+SOC single point with band energies, 3 runs (62 atoms, 16 k-points): from 18 s (bands at 4 k-points) to 1.8 min (bands at 78 k-points) on 16 vCPUs (Intel Xeon), summing to 2.6 min.", "Gaussian-process model of a hybrid's correction to the bands, 3 runs: 1 s each on 4 vCPUs (AMD EPYC), summing to 3 s.", "HSE06+SOC single point with band energies, 3 runs (62 atoms, 2×2×2 k-mesh, light settings): from 1.8 min to 3.2 min (both of those: bands at 9 k-points) on 32 vCPUs (Intel Xeon), summing to 8.1 min.", "BoltzTraP2, band interpolation and Boltzmann transport (62 atoms, 20 bands, 56 irreducible k-points): 4 s on 4 vCPUs (AMD EPYC).", "BoltzTraP2, band interpolation and search for valleys (62 atoms, 20 bands, 56 irreducible k-points): 2 s on 4 vCPUs (AMD EPYC).", "Together these used 5.0 vCPU-hours."]}}